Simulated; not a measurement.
{"formula": "CaLa3In2", "space_group": "Pmma", "property": "magnetic ground state among collinear orders", "method": {"name": "r²SCAN", "program": "dft", "known_error": "On metals with no moment on V to Ni or in an f shell in our tests, it told rightly whether a magnet has a net moment or is an antiferromagnet in 4 of 7, gave moments to 7 of 18 that have no magnetic order, and made weak magnets' moments several times too large. Its competing phases and elements may have used any of our builds. Put on one zero, their energies agreed within 0.13 meV per atom in nine of ten, but about one magnetic run in fifty ended in another state."}, "notes": ["The moments are spins alone, and a site's is that within a sphere whose radius is about 0.4 of its atom's shortest bond.", "A label such as La5 counts that element's sites, in the structure's order.", "The polarisation is averaged over about 0.1 eV.", "r²SCAN can give a metal moments that are too large, or that the real one lacks, and can choose the wrong order."], "caution": "Some of these results are doubtful; see the notes after them.", "structure": {"cell": {"a": 7.071, "b": 5.664, "c": 19.617}, "sites": [["Ca", "2a", 0, 0, 0], ["Ca", "2c", 0, 0, 0.5], ["La", "2e", 0.25, 0, 0.3317], ["La", "2e", 0.25, 0, 0.8355], ["La", "2f", 0.25, 0.5, 0.0853], ["La", "2f", 0.25, 0.5, 0.5798], ["La", "4j", 0.0258, 0.5, 0.7494], ["In", "2e", 0.25, 0, 0.1656], ["In", "2e", 0.25, 0, 0.6651], ["In", "2f", 0.25, 0.5, 0.4156], ["In", "2f", 0.25, 0.5, 0.9192]], "relaxed_in": "r²SCAN", "starting_structure": "a calculated one from the Alexandria database"}, "values": {"magnetic_order": "ferromagnetic", "kind_of_order_is_decided_in_this_method": true, "net_moment_μB_per_formula_unit": 0.98, "magnetisation_T": 0.058, "site_moments_μB": {"La5": 0.32, "La1": 0.08, "La2": 0.16, "La3": 0.05, "La4": 0.06, "In2": -0.06, "In4": -0.03}, "spin_polarisation_at_fermi_level_percent": 48, "list_of_orders_from_another_structure_or_filling": [{"order": "parallel spins (0.4 μB on only half of the La)", "energy_meV_per_magnetic_atom": 0}, {"order": "another order (0.4 μB on only half of the La)", "energy_meV_per_magnetic_atom": 4.0}, {"order": "spins opposed in none of the La–La pairs at 3.55 Å and all at 5.63 Å (0.4 μB on only half of the La)", "energy_meV_per_magnetic_atom": 5.6}, {"order": "spins opposed in half of the La–La pairs at 3.55 Å and none at 5.63 Å (0.3 μB on only half of the La)", "energy_meV_per_magnetic_atom": 9.9}]}, "ground_state": {"method": "r²SCAN", "program": "dft", "energy_above_hull_meV_per_atom": 3}, "notes_on_the_results": {"notes": ["By their coarse meshes of k-points, the list's energies can be several meV off.", "The runs in the list of orders had another structure, spin state or filling of the orbitals than the ground state, so their energies don't measure the coupling of its spins.", "The crystal's relaxation began in space group Pmma with 12 atoms in the primitive cell, and didn't keep that symmetry.", "This is the lowest state found from 14 collinear starts. The list's distances and energies, per magnetic atom, are from rougher runs with fewer k-points, on the structure to which parallel spins first relaxed. With the two compared states relaxed and with the full k-points, the best other state (spins opposed in none of the pairs at 3.55 Å and all at 5.63 Å) lies 4.9 meV per magnetic atom higher. The list leaves out further states, from +13.2 up. The atoms that count as magnetic here are half of the La.", "Parallel spins gain 31 meV per magnetic atom by a distortion that changes the crystal's symmetry, to which an opposed order led, and the comparison allows for that."]}}